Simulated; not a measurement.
{"formula": "Ga3AlAs4", "space_group": "P-43m", "property": "a dopant's or impurity's charge states, levels and formation energy", "of": {"defect": "Fe on Al's site"}, "series": ["Guests on Al's site in Ga3AlAs4 (P-43m)", "Fe on Al's site in different crystals"], "results": {"r²SCAN": {"method": {"name": "r²SCAN supercell at one k-point, searched from several starting structures in PBEsol, corrected for its size, and set against HSE06's band edges, with the energies of the states that are stable or nearly so from a larger supercell of 96 atoms at four k-points", "program": "VASP 6.6.1 for the supercells and the alignment of the band edges, and our DFT code for the host's permittivities, gap in HSE06 and competing phases, with our own scripts for the search, the relaxations and the size correction", "known_error": "As it's run here, against 45 measured levels of 3d metals on a site (19 in Si or Ge), this method was 0.21 eV off on average, or 17% of the gap (101% at worst), and mostly too high, where guessing mid-gap is 24% off. Any that it didn't find in the gap (8) count as at its edge. That missed our pass mark, since it often mistook the change from one guest to another. As it's run here, 30 levels of 3d metals were 0.19 eV from measured ones on average, or 22% of their mean depth, and mostly too high. Any that it didn't find in the gap (1) count as at its edge. The tests of the method as it's run here weren't blind: the calculation, and our rules for which values count, were refined after results on those cases had been seen, though nothing was fitted to them. With earlier builds and no larger supercell, a blind test passed our mark on 28 levels of Ti to Cu, nearly all in tetrahedral semiconductors, whose depths were 0.18 eV from measured ones on average (21% of the mean depth), though both in gaps of over 3.5 eV were 0.8 eV too high. Formation energies were checked only for 8 interstitial 3d metals in Si, and were 0.43 eV (16%) from measured ones on average, and mostly too low.", "formation_energies": "They are VASP's, all lowered by 0.01 eV, which is our DFT code's difference from it on single points at a charge of −1, each with its own elements. That is because VASP's PAW files here are lighter."}, "values": {"host_band_gap_in_HSE06_eV": 1.67, "stable_charges": [0, -1], "transition_levels": [{"charges": "0/-1", "above_valence_band_eV": 0.81, "below_conduction_band_eV": 0.86}], "formation_energy_with_fermi_level_at_valence_band_top_eV": {"0": 0.92, "-1": 1.73, "-2": 3.42}, "formation_energy_with_fermi_level_in_mid_gap_eV": 0.89, "growth_for_these_energies": {"favours_the_defect": "most", "chemical_potentials_from_elements_at_0_K_eV": {"Fe": 0.0, "Al": -1.03}, "in_equilibrium_with": ["solid FeAs from the Materials Project", "solid AlAs from the Materials Project"]}, "unpaired_electrons": {"0": 5, "-1": 4}, "capture_of_a_carrier": {"check_of_the_relaxation_energy": {"method": "r²SCAN in VASP, on its own structures, corrected for each cell's size", "in_the_first_supercell_at_one_k_point_eV": 0.09, "in_96_atoms_with_four_k_points_eV": 0.1}, "charge_before": 0, "captures": "electron", "zero_phonon_line_eV": 0.86, "relaxation_energy_eV": 0.09, "mean_phonon_energy_meV": null, "huang_rhys_factor": null, "classical_barrier_to_nonradiative_capture_eV": null, "emission_peak_if_radiative_eV": 0.77, "emission_width_at_300_K_eV": 0.16}}, "bader_charges": {"method": "Bader's partition of r²SCAN's density in our DFT code, on VASP's structures and spins, in units of e. They are usually much smaller than formal charges.", "by_the_cell's_charge": {"0": {"guest": 0.85, "atom_that_it_replaces": 2.1, "nearest_neighbours": [{"element": "As", "count": 4, "mean_charge": -0.79, "in_the_perfect_crystal": -1.1}]}, "−1": {"guest": 0.73, "atom_that_it_replaces": 2.1, "nearest_neighbours": [{"element": "As", "count": 4, "mean_charge": -0.81, "in_the_perfect_crystal": -1.1}]}}}, "second_code": {"method": "Our DFT code repeated the stable states in r²SCAN as single points on VASP's structures and spins, with its own PAW files and its own energies of the elements. It then searched each for a lower electronic state, with the spin free and the atoms held. The structures, the band edges, any change in a larger supercell and any hydrogen-like estimate are taken from the first calculation, so those aren't checked.", "levels_above_valence_band": {"(0/−1)": {"VASP_eV": 0.81, "dft_eV": 0.8, "difference_as_percent_of_the_gap": -0.4}}, "formation_energy_from_the_elements_in_mid_gap": {"VASP_eV": 1.93, "dft_eV": 1.92, "difference_as_percent": -0.4}, "search_by_charge": {"0": "It found no state more than 0.05 eV lower.", "−1": "It found no state more than 0.05 eV lower."}}}, "HSE06": {"method": {"name": "HSE06 supercell at one k-point, with the atoms relaxed from where r²SCAN left them after a search in PBEsol, and corrected for its size, with r²SCAN's changes of energy in a larger supercell of 96 atoms at four k-points", "program": "Our DFT code, after the semilocal runs in VASP 6.6.1, with our own scripts for the search, the relaxations and the size correction", "known_error": "As it's run here, against 45 measured levels of 3d metals on a site (19 in Si or Ge), this method was 0.18 eV off on average, or 16% of the gap (101% at worst), where guessing mid-gap is 24% off. Any that it didn't find in the gap (7) count as at its edge. That missed our pass mark, since it often mistook the change from one guest to another. As it's run here, 30 levels of 3d metals were 0.18 eV from measured ones on average, or 21% of their mean depth. Any that it didn't find in the gap (5) count as at its edge. The tests of the method as it's run here weren't blind: the calculation, and our rules for which values count, were refined after results on those cases had been seen, though nothing was fitted to them."}, "values": {"host_band_gap_eV": 1.67, "stable_charges": [0, -1], "transition_levels": [{"charges": "0/-1", "above_valence_band_eV": 0.48, "below_conduction_band_eV": 1.19}], "capture_of_a_carrier": {"check_of_the_relaxation_energy": {"method": "r²SCAN in VASP, on its own structures, corrected for each cell's size", "in_the_first_supercell_at_one_k_point_eV": 0.09, "in_96_atoms_with_four_k_points_eV": 0.1}, "charge_before": 0, "captures": "electron", "zero_phonon_line_eV": 1.19, "relaxation_energy_eV": 0.09, "mean_phonon_energy_meV": null, "huang_rhys_factor": null, "classical_barrier_to_nonradiative_capture_eV": null, "emission_peak_if_radiative_eV": 1.09, "emission_width_at_300_K_eV": 0.16}}}, "DD-RSH-CAM": {"method": {"name": "DD-RSH-CAM supercell at one k-point, with the atoms relaxed from where r²SCAN left them after a search in PBEsol, and corrected for its size, with r²SCAN's changes of energy in a larger supercell of 96 atoms at four k-points", "program": "Our DFT code, after the semilocal runs in VASP 6.6.1, with our own scripts for the search, the relaxations and the size correction", "known_error": "As it's run here, against 42 measured levels of 3d metals on a site (19 in Si or Ge), this method was 0.23 eV off on average, or 19% of the gap (89% at worst), where guessing mid-gap is 24% off. Any that it didn't find in the gap (7) count as at its edge. That missed our pass mark, since it often mistook the change from one guest to another. It gave no value for 3 more. As it's run here, 27 levels of 3d metals were 0.44 eV from measured ones on average, or 51% of their mean depth. We count that as a miss. Any that it didn't find in the gap (7) count as at its edge. It gave no value for 3 more, which may be the harder ones. The tests of the method as it's run here weren't blind: the calculation, and our rules for which values count, were refined after results on those cases had been seen, though nothing was fitted to them."}, "values": {"stable_charges": [0, -1], "transition_levels": [{"charges": "0/-1", "above_valence_band_eV": 0.52, "below_conduction_band_eV": 1.37}], "capture_of_a_carrier": {"check_of_the_relaxation_energy": {"method": "r²SCAN in VASP, on its own structures, corrected for each cell's size", "in_the_first_supercell_at_one_k_point_eV": 0.09, "in_96_atoms_with_four_k_points_eV": 0.1}, "charge_before": 0, "captures": "electron", "zero_phonon_line_eV": 1.37, "relaxation_energy_eV": 0.11, "mean_phonon_energy_meV": null, "huang_rhys_factor": null, "classical_barrier_to_nonradiative_capture_eV": null, "emission_peak_if_radiative_eV": 1.26, "emission_width_at_300_K_eV": 0.18}}}}, "formation_energy_from_the_elements_in_mid_gap": {"about": "The guest comes from its element at 0 K, and any atom that it replaces returns to its own, so no compound limits their chemical potentials. The Fermi level is in the middle of HSE06's gap, and each method has its own lowest charge there. The elements have r²SCAN's structures and magnetic orders in each method, but for weak moments and moves worth under 0.05 eV, and any change that r²SCAN found in a larger supercell is added in each. Unless it's noted otherwise, the r²SCAN and rev-vdW-DF2 values are VASP's, shifted by our DFT code's difference from it on single points in r²SCAN. The HSE06 value comes from the same code and supercells as its levels, with no dispersion forces. The rev-vdW-DF2 value comes from single points in VASP on r²SCAN's structures and spins, at each charge within 0.5 eV of the lowest in r²SCAN. HSE06's and rev-vdW-DF2's formation energies haven't been checked against measurements. HSE06's value rests on elemental Fe, and a hybrid is poorly suited to a magnetic metal.", "r²SCAN": {"program": "VASP, shifted towards our DFT code", "charge": -1, "energy_eV": 1.92}, "HSE06": {"program": "our DFT code", "charge": -1, "energy_eV": 1.28, "by_charge_with_fermi_level_at_valence_band_top_eV": {"0": 1.63, "−1": 2.11}}, "rev-vdW-DF2": {"program": "VASP, shifted towards our DFT code", "charge": -1, "energy_eV": 2.15}, "agreement": {"on_the_sign": "they agree", "spread_eV": 0.87, "spread_as_percent_of_the_mean_size": 49}}, "explaining_quantities": {"about": "These are for the first supercell, and the charges that came out stable, except those whose energy is only an estimate. Each functional relaxes from the last one's structure, and stops once it's predicted to gain under 8 meV more (16 in r²SCAN, after its first step), so distances may be a few hundredths of an Å off its own minimum, or still the last one's. One k-point can split bonds that should be equal, by as much as 6% for a soft centre in a narrow gap, and so a splitting of that size doesn't show a real distortion. A guest's move off its site may be false too. Orbitals are Kohn–Sham ones at the supercell's one k-point, which misses the band edges, and count from that functional's own valence-band top with no correction for the cell's charge, so they aren't transition levels. The nearest atoms needn't all be bonded.", "host_band_edges_on_r²SCAN's_structure_with_the_mean_potentials_aligned": {"r²SCAN": {"valence_band_top_eV": 0.0, "conduction_band_bottom_eV": 1.28}, "HSE06": {"valence_band_top_eV": -0.18, "conduction_band_bottom_eV": 1.49}}, "host_static_permittivity_in_r²SCAN_principal_values": [12.6, 12.6, 12.6], "r²SCAN": {"moments_and_shares": "within VASP's atomic spheres", "nearest_atoms_of_the_replaced_atom_Å": {"As": [2.45, 2.45, 2.45, 2.45]}, "by_charge": {"0": {"nearest_atoms_Å": {"As": [2.42, 2.42, 2.43, 2.43]}, "guest_off_its_site_Å": 0.0, "largest_move_of_a_host_atom_Å": 0.03, "the_cell's_moment_μB": 5, "moment_on_the_guest_μB": 3.6, "highest_filled_orbital": {"eV": -0.4, "percent_on_the_guest": 12}, "lowest_empty_orbital": {"eV": 0.72, "percent_on_the_guest": 87}}, "-1": {"nearest_atoms_Å": {"As": [2.42, 2.42, 2.42, 2.42]}, "guest_off_its_site_Å": 0.0, "largest_move_of_a_host_atom_Å": 0.04, "the_cell's_moment_μB": 4, "moment_on_the_guest_μB": 3.28, "highest_filled_orbital": {"eV": 0.45, "percent_on_the_guest": 87}, "lowest_empty_orbital": {"eV": 1.29, "percent_on_the_guest": 86}}}}, "HSE06": {"moments_and_shares": "Hirshfeld's and Voronoi's, in our DFT code", "nearest_atoms_of_the_replaced_atom_Å": {"As": [2.45, 2.45, 2.45, 2.45]}, "by_charge": {"0": {"nearest_atoms_Å": {"As": [2.44, 2.45, 2.45, 2.45]}, "guest_off_its_site_Å": 0.0, "largest_move_of_a_host_atom_Å": 0.01, "the_cell's_moment_μB": 5, "moment_on_the_guest_μB": 3.88, "highest_filled_orbital": {"eV": -0.53, "percent_on_the_guest": 5}, "lowest_empty_orbital": {"eV": 1.35, "percent_on_the_guest": 55}}, "-1": {"nearest_atoms_Å": {"As": [2.46, 2.46, 2.46, 2.46]}, "guest_off_its_site_Å": 0.0, "largest_move_of_a_host_atom_Å": 0.04, "the_cell's_moment_μB": 4, "moment_on_the_guest_μB": 3.54, "highest_filled_orbital": {"eV": -0.32, "percent_on_the_guest": 9}, "lowest_empty_orbital": {"eV": 2.24, "percent_on_the_guest": 18}}}}, "DD-RSH-CAM": {"moments_and_shares": "Hirshfeld's and Voronoi's, in our DFT code", "nearest_atoms_of_the_replaced_atom_Å": {"As": [2.45, 2.45, 2.45, 2.45]}, "by_charge": {"0": {"nearest_atoms_Å": {"As": [2.47, 2.47, 2.47, 2.47]}, "guest_off_its_site_Å": 0.0, "largest_move_of_a_host_atom_Å": 0.03, "the_cell's_moment_μB": 5, "moment_on_the_guest_μB": 4.28, "highest_filled_orbital": {"eV": -0.57, "percent_on_the_guest": 3}, "lowest_empty_orbital": {"eV": 1.82, "percent_on_the_guest": 52}}, "-1": {"nearest_atoms_Å": {"As": [2.5, 2.5, 2.5, 2.5]}, "guest_off_its_site_Å": 0.0, "largest_move_of_a_host_atom_Å": 0.06, "the_cell's_moment_μB": 4, "moment_on_the_guest_μB": 3.77, "highest_filled_orbital": {"eV": -0.36, "percent_on_the_guest": 7}, "lowest_empty_orbital": {"eV": 2.36, "percent_on_the_guest": 3}}}}}, "structure": {"host": {"relaxed_in": "r²SCAN", "relaxed_by": "our DFT code", "cell": {"a": 5.671}, "sites": [["Ga", "3c", 0, 0.5, 0.5], ["Al", "1a", 0, 0, 0], ["As", "4e", 0.2498, 0.2498, 0.2498]], "starting_structure": "an ordered model of a disordered alloy, made by putting other elements into a structure from the Materials Project or the Crystallography Open Database and relaxing it with the learned potential PET-OMat"}, "defect_in_r²SCAN": {"supercell_vectors_Å": [[-5.671, -5.671, 5.671], [-5.671, 5.671, 5.671], [-5.671, 0.0, -11.342]], "the_16_nearest_atoms_from_the_guest_by_charge_Å": {"0": [["As", 1.4, -1.4, -1.4], ["As", -1.4, -1.41, 1.4], ["As", 1.4, 1.4, 1.4], ["As", -1.4, 1.4, -1.41], ["Ga", -2.83, 0.0, 2.83], ["Ga", -2.83, -2.83, -0.01], ["Ga", 0.0, 2.84, 2.83], ["Ga", 2.83, 0.0, -2.84], ["Ga", 0.01, -2.83, 2.83], ["Ga", -2.83, 2.84, 0.0], ["Ga", 2.84, 0.0, 2.83], ["Ga", 2.83, -2.83, 0.0], ["Ga", 0.0, -2.83, -2.84], ["Ga", 2.83, 2.84, 0.0], ["Ga", 0.0, 2.84, -2.83], ["Ga", -2.83, 0.0, -2.84]], "-1": [["As", 1.39, 1.41, 1.39], ["As", 1.39, -1.41, -1.39], ["As", -1.39, -1.42, 1.39], ["As", -1.39, 1.4, -1.4], ["Ga", -2.81, -0.03, 2.81], ["Ga", 2.82, 0.02, 2.81], ["Ga", -2.82, 0.02, -2.82], ["Ga", 2.82, -0.03, -2.82], ["Ga", 0.02, 2.83, 2.82], ["Ga", -2.82, 2.83, -0.03], ["Ga", 2.82, 2.83, 0.02], ["Ga", -0.02, 2.83, -2.83], ["Ga", 2.83, -2.84, -0.03], ["Ga", -2.82, -2.84, 0.02], ["Ga", -0.02, -2.84, 2.83], ["Ga", 0.03, -2.84, -2.83]]}}}, "notes": {"on all the methods": ["Charges from +3 to −3 were calculated, in a supercell of 48 atoms whose images lie 9.8 Å apart. There, at one mean-value k-point, away from Γ, VASP relaxed 49 defect structures with PBEsol, and then, with r²SCAN, the best at each charge that the defect held. A relaxation stops, often at its first step in the second functional, once it is predicted to gain under 4 meV more in the first or 8 meV in the second (16 after its first step), and that gain is counted. One that runs out of steps may have up to 50 meV left. The size correction (after Kumagai and Oba) uses a static permittivity of 12.6. Of the structures in PBEsol, 16 began from random distortions, at charges of +1, 0, −1 and −2. Where PBEsol left other forms near the best there, the lowest few were relaxed in r²SCAN too. That stage found no clearly lower state that is counted.", "Only the nearest neighbours are listed, so longer bonds may be left out.", "Every value leaves out spin–orbit coupling, which in r²SCAN narrows the host's gap by 0.10 eV (8%).", "The host was relaxed with its symmetry kept. On a coarser k-mesh that both codes took, VASP's gap with the supercell's PAW files differs from our DFT code's in HSE06 by −0.017 eV (−1.0%), and in DD-RSH-CAM by −0.084 eV (−4.5%). The conduction-band bottom is set by our DFT code's gap, so depths below it from VASP's cells would change by as much against VASP's own.", "DD-RSH-CAM's share of exact exchange comes from the electronic permittivity in r²SCAN, and wasn't made self-consistent. Fitted to the screening in the random-phase approximation on r²SCAN's bands, its inverse range is 1.20 Å⁻¹.", "The search can still miss a lower structure. In 91 settled defects of a random sample, twelve further random starting structures at each charge that they held lowered the least energy at some Fermi level by over 0.1 eV in 11, in r²SCAN's first supercell. The median of those falls was 0.4 eV (17% of the gap), and the largest 1.9 eV. Counting unstable charges too, 27 of 424 states fell by over 0.1 eV. This record's values include no such further random structures.", "To scale any error here, 0.1 eV is 6% of this crystal's gap in HSE06. The tests and other runs of ours that the methods' notes cite mostly used earlier builds of the programs."], "on r²SCAN": ["Aligned by the mean electrostatic potential, HSE06's valence-band top lies 0.18 eV below r²SCAN's, and its conduction-band bottom 0.21 eV above r²SCAN's, whose gap is 1.28 eV with the supercell's settings. Unless it is said below, a deep level stays put while those edges move, so its depth changes by that edge's shift.", "With r²SCAN, VASP also relaxed the states that are stable or nearly so in a larger supercell, of 96 atoms whose images lie 13.9 Å apart, and corrected them likewise. That changed their energies by −0.10 eV at 0, −0.04 eV at −1 and −0.07 eV at −2. In that cell they and the perfect crystal were last relaxed with four k-points in place of one, which by itself changed their energies by up to 0.02 eV. The results include those changes, while the structures and the relaxation that follows a capture are the first cell's. Any other charge takes the change of the nearest one that was repeated. Counting from the valence-band top, the first cell alone gave (0/−1) at 0.75 eV.", "No positive state was found to be stable in the gap (though the crossing (+1/0) lies only 0.32 eV inside the valence band).", "At a charge of −1, with four unpaired electrons and 92% of the atoms' spin on one Fe, it has 4 As at 2.42 Å, where Al had 4 As at 2.45 Å. At a charge of 0, with five unpaired electrons and 85% of the atoms' spin on one Fe, it has 4 As at 2.43 Å, where Al had 4 As at 2.45 Å.", "These energies put the crystal 3 meV per atom above its competing phases of other formulas, which is within the functional's error, so it is taken as level with them, which narrows the chemical potentials' range or fixes them.", "At a charge of 0 the defect can capture an electron from the conduction-band bottom, which frees 0.86 eV. The atoms then move, by 1.0 amu^½ Å in mass-weighted distance, and give 0.09 eV to phonons, so the emission peaks at 0.77 eV. Of that relaxation, 0.03 eV is the correction for the cell's size, mostly for the ions' polarisation beyond it. The motion and its forces are only those within the cell. They relax too little within the cell for the phonons' energy to be told from noise, but by a classical estimate the band is 0.16 eV wide at half its height at 300 K. As it came, that energy is 24 meV, for a Huang–Rhys factor of 3.9, which is only for information. The two states' parabolas cross 1.6 eV up, which is the classical barrier to capture without light. Any error in HSE06's gap passes into these energies. This isn't the light of a transition within Fe's own d or f shells, which wasn't calculated. With so little relaxation the barrier can't be told from noise either. In our tests of an earlier version of this method in GaN, emission peaks were 0.15 to 0.9 eV too low, or 4 to 26% of its gap.", "Where Fe has a partly filled d or f shell, its levels are less sure, since r²SCAN misplaces such a shell.", "With the Fermi level at the valence-band top, the formation energy is 2.71 eV at a charge of +3 and 6.20 eV at −3. By these runs those charges are never stable, and in a larger cell the defect may not keep them.", "At a charge of +2, where it isn't stable, the last carriers may be the band's own, which only so small a cell holds near the defect.", "The chemical potentials rest on energies at 0 K in r²SCAN, by our DFT code, of the elements, the host and any competing phases, each relaxed within its symmetry and searched for lower magnetic states in small cells. Those phases were picked from lists of known and predicted crystals by earlier calculations and learned potentials' estimates, so one may have been missed. Unmeasured cells that seem to be only the host with a little of the guest weren't counted.", "The formation energy depends only on the difference between the two chemical potentials, and other pairs may give the same."], "on HSE06": ["Our DFT code then relaxed the perfect cell and eight of the defect's structures in HSE06, on the same lattice. The perfect cell's atoms hardly moved. The valence-band top and the gap of 1.67 eV are HSE06's by our DFT code for the crystal's own cell, whose atoms were relaxed likewise, but on a k-mesh and with its symmetry kept. That hardly changed the gap.", "At each structure's end our DFT code searched for a lower electronic state, with the net spin free. The atoms were held in that search, so it can miss a state that is lower only once they have moved. For the states that count it found none more than 0.03 eV lower.", "With r²SCAN, VASP also relaxed the states that are stable or nearly so in a larger supercell, of 96 atoms whose images lie 13.9 Å apart, and corrected them likewise. That changed their energies by −0.10 eV at 0, −0.04 eV at −1 and −0.07 eV at −2. In that cell they and the perfect crystal were last relaxed with four k-points in place of one, which by itself changed their energies by up to 0.02 eV. HSE06 wasn't run in that cell, and its energies at those charges are given the same changes. Any other charge takes the change of the nearest one that was repeated.", "As the Fermi level rises through the gap, the defect's charge goes from 0 to −1. (0/−1) lies 0.48 eV above the valence-band top and 1.19 eV below the conduction-band bottom. No positive state was found to be stable in the gap.", "Counting from the valence-band top, the study from r²SCAN's energies, in the same gap, has (0/−1) at 0.81 eV.", "At a charge of −1, with four unpaired electrons and 89% of the atoms' spin on one Fe, it has 4 As at 2.46 Å, where Al had 4 As at 2.45 Å. At a charge of 0, with five unpaired electrons and 78% of the atoms' spin on one Fe, it has 4 As at 2.45 Å, where Al had 4 As at 2.45 Å.", "In HSE06 some of the charge is in a band at a charge of −3, so that state is left out.", "The defect's own relaxation in HSE06 gained 0.06 eV at +3, 0.06 eV at +2, 0.03 eV at +1, 0.01 eV at 0, 0.04 eV at −1 and 0.03 eV at −2.", "At a charge of 0 the defect can capture an electron from the conduction-band bottom, which frees 1.19 eV. The atoms then move, by 1.2 amu^½ Å in mass-weighted distance, and give 0.09 eV to phonons, so the emission peaks at 1.09 eV. Of that relaxation, 0.04 eV is the correction for the cell's size, mostly for the ions' polarisation beyond it. The motion and its forces are only those within the cell. They relax too little within the cell for the phonons' energy to be told from noise, but by a classical estimate the band is 0.16 eV wide at half its height at 300 K. As it came, that energy is 27 meV, for a Huang–Rhys factor of 3.5, which is only for information. The two states' parabolas cross 3.2 eV up, which is the classical barrier to capture without light. Any error in HSE06's gap passes into these energies. This isn't the light of a transition within Fe's own d or f shells, which wasn't calculated. With so little relaxation the barrier can't be told from noise either. This hybrid's light, as it's calculated here, wasn't checked against measurement.", "Where Fe has a partly filled d or f shell, its levels are less sure, since its starting structures and spins come from semilocal functionals, and a hybrid too can misplace such a shell."], "on DD-RSH-CAM": ["Our DFT code then relaxed the perfect cell and eight of the defect's structures in DD-RSH-CAM, on the same lattice. The perfect cell's atoms moved by up to 0.01 Å, which gained 0.01 eV, and the defect's structures were given the same moves beforehand. That widened the gap by 0.01 eV. DD-RSH-CAM's share of exact exchange falls from 100% at short range to 9% at long range, which is the inverse of the crystal's electronic permittivity, and is half way between at 0.4 Å.", "At each structure's end our DFT code searched for a lower electronic state, with the net spin free. The atoms were held in that search, so it can miss a state that is lower only once they have moved. At a charge of +1 it found a state 0.28 eV lower, with a net moment of 4.0 μB, which isn't counted, since a carrier is in a band or a wide orbital there, which gains too much by exchange with itself in so small a cell.", "With r²SCAN, VASP also relaxed the states that are stable or nearly so in a larger supercell, of 96 atoms whose images lie 13.9 Å apart, and corrected them likewise. That changed their energies by −0.10 eV at 0, −0.04 eV at −1 and −0.07 eV at −2. In that cell they and the perfect crystal were last relaxed with four k-points in place of one, which by itself changed their energies by up to 0.02 eV. DD-RSH-CAM wasn't run in that cell, and its energies at those charges are given the same changes. Any other charge takes the change of the nearest one that was repeated.", "As the Fermi level rises through the gap, the defect's charge goes from 0 to −1. (0/−1) lies 0.52 eV above the valence-band top and 1.37 eV below the conduction-band bottom. No positive state was found to be stable in the gap.", "Counting from the valence-band top, the study from r²SCAN's energies, in HSE06's gap of 1.7 eV, has (0/−1) at 0.81 eV. That puts (0/−1) 0.86 eV below HSE06's conduction-band bottom.", "At a charge of −1, with four unpaired electrons and 94% of the atoms' spin on one Fe, it has 4 As at 2.50 Å, where Al had 4 As at 2.45 Å. At a charge of 0, with five unpaired electrons and 86% of the atoms' spin on one Fe, it has 4 As at 2.47 Å, where Al had 4 As at 2.45 Å.", "In DD-RSH-CAM some of the charge is in a band at a charge of +3, +2, −2 and −3, so those are left out.", "The defect's own relaxation in DD-RSH-CAM gained 0.50 eV at +1, 0.05 eV at 0 and 0.14 eV at −1.", "At a charge of 0 the defect can capture an electron from the conduction-band bottom, which frees 1.37 eV. The atoms then move, by 1.2 amu^½ Å in mass-weighted distance, and give 0.11 eV to phonons, so the emission peaks at 1.26 eV. Of that relaxation, 0.04 eV is the correction for the cell's size, mostly for the ions' polarisation beyond it. The motion and its forces are only those within the cell. They relax too little within the cell for the phonons' energy to be told from noise, but by a classical estimate the band is 0.18 eV wide at half its height at 300 K. As it came, that energy is 28 meV, for a Huang–Rhys factor of 3.9, which is only for information. The two states' parabolas cross 3.7 eV up, which is the classical barrier to capture without light. Any error in DD-RSH-CAM's gap passes into these energies. This isn't the light of a transition within Fe's own d or f shells, which wasn't calculated. With so little relaxation the barrier can't be told from noise either. This hybrid's light, as it's calculated here, wasn't checked against measurement.", "Where Fe has a partly filled d or f shell, its levels are less sure, since its starting structures and spins come from semilocal functionals, and a hybrid too can misplace such a shell."]}, "run_times": ["HSE06 single point, with a search for lower states, in our DFT code, 2 runs (48 atoms): 221 to 389 s each on 8 vCPUs (AMD EPYC).", "HSE06 relaxation, with a search for lower states, in our DFT code, 9 runs (48 atoms): 96 to 1,131 s each on 8 vCPUs (AMD EPYC, Intel Xeon).", "HSE06 band edges of the host in our DFT code, 2 runs (8 atoms): 16 to 22 s each on 16 vCPUs (AMD EPYC, Intel Xeon).", "HSE06 relaxation of the host's own cell in our DFT code (8 atoms): 14 s on 8 vCPUs (AMD EPYC).", "DD-RSH-CAM single point, with a search for lower states, in our DFT code, 2 runs (48 atoms): 241 to 2,453 s each on 8 vCPUs (AMD EPYC, Intel Xeon).", "DD-RSH-CAM relaxation, with a search for lower states, in our DFT code, 9 runs (48 atoms): 134 to 5,040 s each on 8 vCPUs (AMD EPYC, Intel Xeon).", "DD-RSH-CAM band edges of the host in our DFT code, 2 runs (8 atoms): 21 to 25 s each on 16 vCPUs (AMD EPYC, Intel Xeon).", "DD-RSH-CAM relaxation of the host's own cell in our DFT code (8 atoms): 29 s on 8 vCPUs (Intel Xeon).", "HSE06 single point of a reference in our DFT code, 2 runs (1 atoms): 7 to 43 s each on 8 vCPUs (AMD EPYC).", "r²SCAN single point, with a search for lower states, in our DFT code, 3 runs (48 atoms): 50 to 372 s each on 8 vCPUs (AMD EPYC, Intel Xeon).", "r²SCAN single point of a reference in our DFT code, 2 runs (1 atoms): 3 to 4 s each on 8 vCPUs (AMD EPYC)."]}